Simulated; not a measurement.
{"formula": "Pd6Au5Bi", "space_group": "Immm", "property": "plasma frequency and Fermi velocity", "method": {"name": "r²SCAN", "program": "The DFT code and BoltzTraP2 26.3.1", "known_error": "In our tests on 28 metals, its plasma frequencies missed the measured ones by 13% in the median and were mostly too high, most of all in the magnets Fe and FeSn, at 1.7 and 2.6 times the measured."}, "notes": ["BoltzTraP2 interpolated the bands from 1272 irreducible k-points. The sums over the Fermi surface are at 300 K, without spin–orbit coupling. The plasma frequency is Drude's, unscreened. All electrons are taken to have one mean free path λ, which isn't calculated. Correlations that make electrons heavier are left out."], "values": {"plasma_frequency_eV": 4.55, "rms_fermi_velocity_1e5_m_per_s": 6.7, "resistivity_times_mean_free_path_1e-16_ohm_m2": 16.7, "lowest_plasma_frequency_eV": 4.03, "highest_plasma_frequency_eV": 5.31, "resistivity_times_mean_free_path_along_best_axis_1e-16_ohm_m2": 12.9, "resistivity_times_mean_free_path_along_worst_axis_1e-16_ohm_m2": 20.1}, "structure": {"cell": {"a": 4.261, "b": 7.467, "c": 12.658}, "sites": [["Pd", "4g", 0, 0.2532, 0], ["Pd", "8l", 0, 0.2464, 0.3353], ["Au", "2b", 0, 0.5, 0.5], ["Au", "4i", 0, 0, 0.1645], ["Au", "4j", 0.5, 0, 0.3219], ["Bi", "2c", 0.5, 0.5, 0]], "relaxed_in": "r²SCAN", "starting_structure": "a calculated one from the Alexandria database"}, "ground_state": {"method": "r²SCAN", "program": "dft", "energy_above_hull_meV_per_atom": 0, "magnetic_order": "none"}, "notes_on_the_results": {"notes": ["The plasma frequency is 5.31 eV along b, 4.21 along a and 4.03 along c, with a root mean square of 4.55. On their own k-mesh, these sums have 0.30 states per eV and atom at the Fermi level.", "The resistivity times λ is 12.9 × 10⁻¹⁶ Ω m² along b, 18.9 along a and 20.1 along c, with a harmonic mean of 16.7."]}, "run_times": {"this_property": ["r²SCAN single point with band energies, 8 runs (12 atoms, 240 k-points): from 13 s (bands at 77 k-points) to 33 s (bands at 320 k-points) on 16 vCPUs (AMD EPYC), summing to 3.7 min.", "BoltzTraP2, band interpolation and Boltzmann transport, 4 runs (12 atoms): from 4 s (4 bands, 77 irreducible k-points) to 9 s (5 bands, 1,272 irreducible k-points) on 4 vCPUs (AMD EPYC), summing to 24 s.", "Together these used 61 vCPU-minutes."]}}